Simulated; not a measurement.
{"formula": "CaIrP", "space_group": "Pmc2_1", "property": "electric field gradients and quadrupole couplings", "method": {"name": "r²SCAN", "program": "dft", "known_error": "These runs use's own PAW data, which differ from the ground state's."}, "notes": ["The gradients are for atoms at rest. Vzz is the tensor's principal value of largest size. A coupling is the size of eQVzz/h, for the isotope's tabulated quadrupole moment Q (Stone, IAEA, INDC(NDS)-0833, 2021). A site's number counts its element's sites in the structure's order.", "Spin–orbit coupling is left out, which can move the gradients at and beside Ir. In our tests it moved some heavy elements' by next to nothing, and Bi's in Bi₂Se₃ by over half."], "values": {"sites": {"Ca1": {"Vzz_1e21_V_per_m2": -2.95, "asymmetry": 0.38, "isotope": "43Ca", "quadrupole_coupling_size_MHz": 2.91, "highest_NQR_line_MHz": 0.614}, "Ca2": {"Vzz_1e21_V_per_m2": -1.25, "asymmetry": 0.71, "isotope": "43Ca", "quadrupole_coupling_size_MHz": 1.23, "highest_NQR_line_MHz": 0.249}, "Ir1": {"Vzz_1e21_V_per_m2": 34.2, "asymmetry": 0.64, "Vzz_axis": "along a", "isotope": "191Ir", "quadrupole_coupling_size_MHz": 674, "highest_NQR_line_MHz": 359}, "Ir2": {"Vzz_1e21_V_per_m2": 36.5, "asymmetry": 0.79, "Vzz_axis": "along a", "isotope": "191Ir", "quadrupole_coupling_size_MHz": 721, "highest_NQR_line_MHz": 396}, "P1": {"Vzz_1e21_V_per_m2": 1.72, "asymmetry": 0.65}, "P2": {"Vzz_1e21_V_per_m2": 6.14, "asymmetry": 0.17}}}, "structure": {"cell": {"a": 4.406, "b": 8.091, "c": 6.523}, "sites": [["Ca", "2a", 0, 0.0944, 0], ["Ca", "2a", 0, 0.3705, 0.4496], ["Ir", "2b", 0.5, 0.1537, 0.6878], ["Ir", "2b", 0.5, 0.3396, 0.0846], ["P", "2b", 0.5, 0.1202, 0.3277], ["P", "2b", 0.5, 0.4224, 0.7576]], "relaxed_in": "r²SCAN", "starting_structure": "a calculated one from the Alexandria database"}, "ground_state": {"method": "r²SCAN", "program": "dft", "energy_above_hull_meV_per_atom": 60, "magnetic_order": "none"}, "notes_on_the_results": {"notes": ["By Löwdin's projections in the DFT code, Ir1's d orbitals hold 8.15 electrons, and dxy + dx²−y² − (dxz + dyz)/2 − dz² is −0.32, with z along the axis of Vzz; Ir2's d orbitals hold 8.14 electrons, and dxy + dx²−y² − (dxz + dyz)/2 − dz² is −0.23, with z along the axis of Vzz. These counts move charge from anions to cations, so they compare only between sites with like neighbours, and to about 0.03 electron. A positive imbalance makes Vzz more positive, but uneven p orbitals, which aren't counted, often outweigh it.", "The gradient at Ir1 and Ir2 is less sure than the known error says.", "At Ca1, Ca2, P1 and P2, a coarser mesh of k-points may change the gradient by up to a quarter, or by 0.04 × 10²¹ V/m² where it is small.", "The remaining notes are on the crystal's structure and ground state.", "The crystal lies 60 meV per atom above another structure of this formula, one built by analogy with a form of SrIrP, in space group P2_13."]}, "run_times": {"this_property": ["r²SCAN single point with electric field gradients (12 atoms, 792 k-points): 2.2 min on 4 vCPUs (Intel Xeon).", "r²SCAN single point with electric field gradients on a coarser k-mesh as a check (12 atoms, 400 k-points): 88 s on 4 vCPUs (Intel Xeon).", "r²SCAN single point (12 atoms, 360 k-points): 80 s on 4 vCPUs (Intel Xeon).", "Together these used 20 vCPU-minutes."]}}